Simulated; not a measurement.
{"formula": "CuScF5", "space_group": "C2/c", "property": "orbital make-up of the electronic states", "method": {"name": "r²SCAN+U (U = 3 eV on Cu), with Löwdin's projections of the states", "program": "our DFT code", "known_error": "In our tests on eleven compounds of Cr to Ni, VASP's U, which acts on other orbitals than our DFT code's, gave the d states 1 to 9 points more of the valence edge, in one made the lowest empty state another band's, and moved the d states' centre up by up to 0.4 eV and the anion's p down by up to 0.6 in the five where those were compared, while another choice of orbitals often changes a share by 10 to 60% of itself."}, "notes": ["Our DFT code projects the states on free atoms' orbitals, made orthogonal by Löwdin's method, and our own script averages over energy, so counts and shares are approximate.", "A shell's centre is the mean energy of the middle 80% of its filled states, over all its element's atoms, and its marks are the means around their 10% and 90% points. Its count includes its share of the bonds, so a formally empty shell has one too.", "What a shell has below the lowest energy that is counted, as in the 2s bands of N, O and F, is left out, so its count can be short.", "Energies are from the valence-band top, and states are counted down to −12 eV. A shell may have gaps between its marks, so its centre is a mean and needn't be a level. Weight in a distant band can pull a mark far out, and the centre too.", "The U lowers the filled states of the shell that it acts on and raises the empty ones, so these figures depend on its size.", "The shares of the highest filled and the lowest empty state are means over any states that are degenerate with them. Those within 0.3 eV can differ, since a flatter band nearby can outweigh that state.", "The rest of the states lies in shells that aren't named, such as most elements' outer s, or in no orbital, as between the atoms. Most metals' empty p shells aren't projected on, so their neighbours' counts and shares take in part of that weight.", "The d shell of Sc is wide enough to take in part of the neighbours' states, so its weight in the filled states can be too high.", "The remaining notes are on the crystal's structure and ground state.", "In our tests on five chlorides and bromides, the gap in r²SCAN with a U was up to 1.5 eV too narrow. We have tested no fluoride, whose gap may be several eV too narrow.", "r²SCAN+U can choose the wrong magnetic order, or give one to a crystal that really has none."], "caution": "The crystal's structure or ground state is in some doubt; see the notes after the results.", "structure": {"cell": {"a": 8.271, "b": 6.876, "c": 6.804, "beta": 111.9}, "sites": [["Cu", "4a", 0, 0, 0], ["Sc", "4e", 0, 0.4458, 0.25], ["F", "4e", 0, 0.1321, 0.25], ["F", "8f", 0.0148, 0.3317, 0.9582], ["F", "8f", 0.2405, 0.0474, 0.6347]], "relaxed_in": "r²SCAN+U (U = 3 eV on Cu)", "starting_structure": "a calculated one from the Alexandria database"}, "values": {"filled_shells": {"Cu 3d": {"electrons_per_atom": 9.1, "centre_eV": -2.55, "lower_mark_eV": -5.1, "upper_mark_eV": -0.7}, "Sc 3d": {"electrons_per_atom": 1.0, "centre_eV": -3.1, "lower_mark_eV": -4.7, "upper_mark_eV": -1.6}, "F 2p": {"electrons_per_atom": 5.6, "centre_eV": -2.6, "lower_mark_eV": -4.7, "upper_mark_eV": -1.1}}, "shares_within_0.3_eV_of_the_valence_band_top_percent": {"Cu 3d": 56, "F 2p": 40, "Sc 3d": 1, "the rest": 3}, "shares_within_0.3_eV_of_the_conduction_band_bottom_percent": {"Cu 3d": 79, "F 2p": 16, "Sc 3d": 2, "the rest": 4}, "shares_of_the_highest_filled_state_percent": {"Cu 3d": 52, "F 2p": 45, "Sc 3d": 2, "the rest": 2}, "shares_of_the_lowest_empty_state_percent": {"Cu 3d": 79, "F 2p": 15, "Sc 3d": 2, "the rest": 4}}, "ground_state": {"method": "r²SCAN+U", "program": "our DFT code", "energy_above_hull_meV_per_atom": 31, "magnetic_order": "antiferromagnetic"}, "notes_on_the_results": {"notes": ["The remaining notes are on the crystal's structure and ground state.", "The electrons with a U may settle in several states, and this is the lowest that a search found in this cell."]}, "run_times": {"this_property": ["Our DFT code, r²SCAN+U single point with density of states (14 atoms, 100 k-points, 1,089-point k-mesh for the density of states, spin-polarised): 1.7 min on 16 vCPUs (AMD EPYC)."]}}